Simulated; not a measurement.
{"formula": "Mg6Ag5Zn", "space_group": "P2/m", "property": "plasma frequency and Fermi velocity", "method": {"name": "r²SCAN", "program": "The DFT code and BoltzTraP2 26.3.1", "known_error": "In our tests on 28 metals, its plasma frequencies missed the measured ones by 13% in the median and were mostly too high, most of all in the magnets Fe and FeSn, at 1.7 and 2.6 times the measured."}, "notes": ["BoltzTraP2 interpolated the bands from 15134 irreducible k-points. The sums over the Fermi surface are at 300 K, without spin–orbit coupling. The plasma frequency is Drude's, unscreened. All electrons are taken to have one mean free path λ, which isn't calculated. Correlations that make electrons heavier are left out."], "values": {"plasma_frequency_eV": 7.58, "rms_fermi_velocity_1e5_m_per_s": 12.4, "resistivity_times_mean_free_path_1e-16_ohm_m2": 10.9, "lowest_plasma_frequency_eV": 7.4, "highest_plasma_frequency_eV": 7.83, "resistivity_times_mean_free_path_along_best_axis_1e-16_ohm_m2": 10.2, "resistivity_times_mean_free_path_along_worst_axis_1e-16_ohm_m2": 11.4}, "structure": {"cell": {"a": 4.665, "b": 6.584, "c": 7.368, "beta": 108.25}, "sites": [["Mg", "2i", 0, 0.2521, 0], ["Mg", "4o", 0.3336, 0.2508, 0.6672], ["Ag", "1d", 0.5, 0, 0], ["Ag", "2m", 0.1659, 0, 0.3321], ["Ag", "2n", 0.1671, 0.5, 0.3344], ["Zn", "1e", 0.5, 0.5, 0]], "relaxed_in": "r²SCAN", "starting_structure": "a calculated one from the Alexandria database"}, "ground_state": {"method": "r²SCAN", "program": "dft", "energy_above_hull_meV_per_atom": 9, "magnetic_order": "none"}, "notes_on_the_results": {"notes": ["The plasma frequency is 7.83 eV along a, 7.50 along b and 7.40 normal to the ab plane, with a root mean square of 7.58. On their own k-mesh, these sums have 0.26 states per eV and atom at the Fermi level.", "The resistivity times λ is 10.2 × 10⁻¹⁶ Ω m² along a, 11.3 along b and 11.4 normal to the ab plane, with a harmonic mean of 10.9.", "The remaining notes are on the crystal's structure and ground state.", "The crystal's structure is within 0.1 Å of space group Cmmm."]}, "run_times": {"this_property": ["r²SCAN single point with band energies, 33 runs (12 atoms, 192 k-points): from 13 s (bands at 108 k-points) to 42 s (bands at 946 k-points) on 16 vCPUs, summing to 15 min.", "BoltzTraP2, band interpolation and Boltzmann transport, 4 runs (12 atoms): from 22 s (8 bands, 108 irreducible k-points) to 40 s (9 bands, 1,958 irreducible k-points) on 4 vCPUs (AMD EPYC), summing to 1.9 min.", "BoltzTraP2, band interpolation and Boltzmann transport, 2 runs (12 atoms, 9 bands): 3.5 min (5,481 irreducible k-points) and 16 min (15,134 irreducible k-points) on 32 vCPUs.", "Together these used 15 vCPU-hours."]}}